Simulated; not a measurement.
{"formula": "Sr12Pd5In", "space_group": "Immm", "property": "relaxed structure and formation energy", "method": {"name": "r²SCAN", "program": "dft", "known_error": "On alloys and other crystals with few anions or none in our tests, it missed measured formation enthalpies by 0.05 eV per atom and volumes by 1.5% on average. Its competing phases and elements may have used any of our builds. Put on one zero, their energies agreed within 0.13 meV per atom in nine of ten, but about one magnetic run in fifty ended in another state."}, "notes": ["A learned potential took the relaxation's first steps, and DFT finished it. No distortion of lower symmetry was looked for, except any that an order of spins or orbitals brings, so the crystal may be unstable against one.", "The hull is built from a list of measured and predicted phases of these elements, in the same method. Most of those were relaxed by a learned potential and then loosely by DFT, which in a few left the potential's cell as it was.", "In our tests the cohesive energies of 22 transition metals missed by 0.4 eV per atom on average, and a compound carries its elements' errors in proportion.", "The states at the Fermi level are averaged over about 0.1 eV.", "A label such as Sr1 counts that element's sites, in the structure's order.", "The formation energy is relative to fcc Sr (ferromagnetic in r²SCAN, unlike the real metal; the moments lower that metal by about 8 meV per Sr atom), fcc Pd (ferromagnetic in r²SCAN, unlike the real metal; the moments lower that metal by about 10 meV per Pd atom) and tetragonal In.", "Our list of phases has no other structure of this formula, so none was compared.", "r²SCAN can give a metal moments that are too large, or that the real one lacks, and can choose the wrong order."], "values": {"formation_energy_eV_per_atom": -0.412, "energy_above_hull_meV_per_atom": 57, "cohesive_energy_eV_per_atom": 2.88, "band_gap_eV": 0.0, "states_at_fermi_level_per_eV_per_atom": 0.74, "unenhanced_sommerfeld_coefficient_mJ_per_K2_per_mol_of_atoms": 1.73, "density_g_per_cm3": 4.48, "volume_Å3_per_atom": 34.96, "magnetic_order": "ferromagnetic", "kind_of_order_is_decided_in_this_method": true, "net_moment_μB_per_formula_unit": 1.22, "dimensions_of_bonding": 3, "is_polar": false, "nearest_neighbours_Å": {"Pd–Pd": 2.8, "Sr–Pd": 3.03, "Sr–In": 3.67}, "neighbours": {"Sr1": "3 Pd (1 at 3.03, 1 at 3.31 and 1 at 3.82 Å), 1 In at 3.67 Å and 9 Sr at 3.94 to 4.07 Å", "Sr2": "3 Pd (1 at 3.09 and 2 at 3.25 Å), 8 Sr at 3.66 to 4.13 Å and 1 In at 3.73 Å", "Sr3": "4 Pd (2 at 3.18, 1 at 3.32 and 1 at 3.46 Å), 7 Sr at 3.74 to 4.13 Å and 1 In at 4.15 Å", "Pd1": "8 Sr (4 at 3.31 and 4 at 3.46 Å) and 2 Pd at 3.45 Å", "Pd2": "8 Sr (2 at 3.03, 4 at 3.25 and 2 at 3.32 Å) and 1 Pd at 3.45 Å", "Pd3": "1 Pd at 2.80 Å and 8 Sr (2 at 3.09, 4 at 3.18 and 2 at 3.82 Å)", "In": "12 Sr (4 at 3.67, 4 at 3.73 and 4 at 4.15 Å) [icosahedron]"}, "lowest_mixture_of_other_formulas": [{"formula": "Sr7Pd3", "space_group": "Pnma", "share_of_atoms": 0.556, "formation_energy_eV_per_atom": -0.425, "structure_is_by_analogy": true}, {"formula": "Sr5Pd2In", "space_group": "I4/mcm", "share_of_atoms": 0.444, "formation_energy_eV_per_atom": -0.525, "structure_is_from": "Alexandria"}], "energy_above_that_mixture_meV_per_atom": 57}, "structure": {"cell": {"a": 10.151, "b": 10.814, "c": 11.466}, "sites": [["Sr", "8l", 0, 0.1832, 0.231], ["Sr", "8m", 0.3198, 0, 0.3398], ["Sr", "8n", 0.2871, 0.1729, 0], ["Pd", "2a", 0, 0, 0], ["Pd", "4g", 0, 0.3193, 0], ["Pd", "4j", 0.5, 0, 0.1222], ["In", "2c", 0.5, 0.5, 0]], "relaxed_in": "r²SCAN", "before_relaxation": {"source": "a calculated one from the Alexandria database", "space_group": "Immm", "cell": {"a": 10.149, "b": 10.821, "c": 11.566}, "sites": [["Sr", "8l", 0, 0.1863, 0.2319], ["Sr", "8m", 0.3179, 0, 0.3392], ["Sr", "8n", 0.2858, 0.1742, 0], ["Pd", "2a", 0, 0, 0], ["Pd", "4g", 0, 0.323, 0], ["Pd", "4j", 0.5, 0, 0.1235], ["In", "2c", 0.5, 0.5, 0]]}}, "run_times": {"relaxation_and_ground_state": ["The learned potential PET-MAD, first guess at the structure, which DFT may not use (18 atoms): 12 s on 4 vCPUs (Intel Xeon).", "r²SCAN single point, 2 runs (18 atoms): 21 s (72 k-points, light settings) and 54 s (16 k-points, spin-polarised) on 4 vCPUs (Intel Xeon).", "r²SCAN single point, 7 runs: from 19 s (18 atoms, 192 k-points) to 2.8 min (36 atoms, 32 k-points, spin-polarised, light settings) on 16 vCPUs, summing to 9.6 min.", "r²SCAN relaxation, 2 runs (18 atoms, 72 k-points): 18 s (4 steps) and 91 s (spin-polarised, 5 steps) on 16 vCPUs (Intel Xeon).", "r²SCAN single point with band energies (18 atoms, 192 k-points, bands at 92 k-points, spin-polarised): 3.3 min on 16 vCPUs (Intel Xeon).", "Together these used 4.0 vCPU-hours."]}}